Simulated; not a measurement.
{"formula": "Al2W3O12", "space_group": "Pbcn", "property": "a first look at the mean thermal expansion and, from orthorhombic up, each axis's", "method": {"name": "quasi-harmonic phonons in a learned potential, starting from the crystal as relaxed in r²SCAN", "program": "the learned potential PET-MAD", "settings": {"potential": "PET-MAD"}, "run_in": "PET-MAD", "in_general": "The potential, not DFT, relaxes the crystal, whose phonons are calculated with it pulled and pushed. Grüneisen's relation gives the expansion, at the volume of 0 K. A potential's phonons can change erratically with strain. Which axis expands most is often wrong. The potential gives the forces and stresses. Our own scripts relax the crystal and take its compliance and force constants by finite differences, phonopy interpolates those, and the scripts sum over the modes."}, "values": {"mean_linear_thermal_expansion_at_300_K_by_a_learned_potential_in_10⁻⁶/K": null, "mean_linear_thermal_expansion_from_300_to_1000_K_by_a_learned_potential_in_10⁻⁶/K": null, "mean_Grüneisen_parameter_at_300_K_by_a_learned_potential": null, "thermal_pressure_coefficient_at_300_K_by_a_learned_potential_in_MPa/K": null, "Reuss_bulk_modulus_at_300_K_by_a_learned_potential_in_GPa": null, "heat_capacity_at_constant_pressure_at_300_K_by_a_learned_potential_in_J/(K·mol_of_atoms)": null, "thermal_expansion_along_a_at_300_K_by_a_learned_potential_in_10⁻⁶/K": null, "thermal_expansion_along_b_at_300_K_by_a_learned_potential_in_10⁻⁶/K": null, "thermal_expansion_along_c_at_300_K_by_a_learned_potential_in_10⁻⁶/K": null}, "structure": {"cell": {"a": 12.607, "b": 9.075, "c": 9.159}, "sites": [["Al", "8d", 0.1195, 0.2503, 0.0346], ["W", "4c", 0, 0.524, 0.25], ["W", "8d", 0.1448, 0.103, 0.3805], ["O", "8d", 0.0209, 0.1815, 0.4263], ["O", "8d", 0.0642, 0.3651, 0.8817], ["O", "8d", 0.0961, 0.4099, 0.165], ["O", "8d", 0.1394, 0.0902, 0.9076], ["O", "8d", 0.1703, 0.1369, 0.193], ["O", "8d", 0.2444, 0.1818, 0.4922]], "relaxed_in": "r²SCAN", "starting_structure": "a calculated one from the Materials Project"}, "notes_on_the_results": {"notes": ["Thermal expansion, quasi-harmonic to first order, in the learned potential PET-MAD, which learned r²SCAN. The potential itself relaxed the crystal, to 15.39 Å³ per atom, and every value here is for that structure, which DFT didn't relax. The expansion isn't settled, since some modes change so steeply with strain that the approximation fails by 300 K, as it does near a soft mode or in a very anharmonic crystal. Taken at face value it gives a mean linear coefficient of 0.1 × 10⁻⁶/K. The numbers that follow may be far off, and aren't counted as results. The phonons are on a dense mesh, with the crystal pulled and pushed a little. The axes are those of its cell in Pbcn, with a = 12.60, b = 9.07 and c = 9.16 Å. The values along them are very unsure: the length of our pulls alone can part two equivalent directions by 10 × 10⁻⁶/K, as it did when hcp Zr was treated as orthorhombic. It leaves out electrons, spins, defects, melting and other changes of phase, and any anharmonicity beyond the modes' shift with strain.", "At 300 K the mean linear coefficient is 0.1 × 10⁻⁶/K: 4.1 along a, −1.7 along b and −2.0 along c. The mean coefficient is −2.8 at 100 K, −1.1 at 200 K, 0.9 at 400 K, 1.4 at 500 K, 1.9 at 700 K, 2.3 at 1000 K and 2.4 at 1300 K, and averages 1.6 from 300 to 1000 K. The modes and the stiffness are kept as at 0 K, so a real crystal's coefficient usually rises further when hot.", "At 300 K the coefficient is the mean Grüneisen parameter, 0.01, times the heat capacity, 1.93 J/(K cm³), over three times the bulk modulus, 52.5 GPa by Reuss's bound, all at the volume that zero-point motion gives at 0 K. The first two multiply to the thermal pressure coefficient, by which the pressure rises at fixed volume: 0.02 MPa/K.", "The lowest third of the modes, at 130 cm⁻¹ on average and with 55% of their kinetic energy on O, have a Grüneisen parameter of −0.59, and add −3.2 × 10⁻⁶/K to the mean coefficient. For the middle third (322 cm⁻¹, 83% on O) those are 0.28 and 1.3, and for the highest (773 cm⁻¹, 74% on O) 0.94 and 2.0.", "Modes with a negative Grüneisen parameter, which stiffen as the crystal swells, take 4.3 × 10⁻⁶/K from the mean coefficient, which is 97% of what the rest adds. They lie at 62 cm⁻¹ on average, with 48% of their kinetic energy on O.", "If the cell were held, the thermal pressure would grow by 0.27 along a, −0.25 along b and −0.28 along c, in MPa/K. The compliances that turn that into strain, at the volume of 0 K, are S₁₁ = 12.6, S₂₂ = 9.12, S₃₃ = 9.21, S₁₂ = −1.39, S₁₃ = −1.15 and S₂₃ = −3.43 per TPa.", "Zero-point motion changes the static crystal's volume by +0.73%, and warming to 300 K by a further −0.15%. That takes the bulk modulus from the static crystal's 49.9 GPa to 52.0. The heat capacity at 300 K is 18.0 J/(K·mol of atoms) at constant volume, and 18.0 at constant pressure."]}, "run_times": {"this_calculation": ["The learned potential PET-MAD, relaxation (68 atoms): 39 s on 4 vCPUs (AMD EPYC).", "The learned potential PET-MAD, relaxation, and quasi-harmonic phonons in supercells (68-atom unit cell): 43 min on 16 vCPUs (AMD EPYC).", "Together these used 11 vCPU-hours."]}}